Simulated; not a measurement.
{"material": "amorphous C₇₃H₂₇ at 2.692 g/cm³", "nominal_atomic_percent": {"C": 73.0, "H": 27.0}, "how_its_cells_were_made": "Learned potentials (NEPs) cooled 6 melts of about 126 atoms (starting temperature 4000 K) at 8.8 K/ps, at the stated density. Of several coolings of each, the amorphous one of lowest energy was annealed by the learned potential PET-MAD. The amorphous ones were 3 from NEP89. VASP, in r²SCAN+rVV10 without spin, then relaxed each glass's atoms at 0 K. Springs hindered gas molecules from forming while it was hot. The density is an input. So fast a quench leaves far more dangling bonds than a real film has, and the composition may really crystallise or unmix.", "cells": 3, "density": {"method": "It's an input.", "g_per_cm3": 2.69}, "pressure": {"method": "The static pressure at that density, in r²SCAN+rVV10 by our DFT code.", "known_error": "It was within 1.5 GPa of VASP's in 19 films. It depends on the quench, and isn't a prediction of a deposited film's stress.", "caution": "Some of these results are doubtful; see the notes after them.", "gpa": 18.3, "notes_on_the_results": {"caution": ["At this density the quenched network is strongly compressed, so the values below aren't those of a film that is free of stress."]}}, "thermal_conductivity": {"method": "Calculated by the harmonic theory of Allen and Feldman, in r²SCAN+rVV10 without spin, by our plane-wave PAW DFT code. That relaxed each cell's atoms again at its volume, to 0.003 eV/Å, and found its force constants by perturbation theory, at 500 eV and the k-point (¼, ¼, ¼). They were interpolated to 4×4×4 wavevectors. The long-ranged forces of the Born charges are left out in every cell, where the filled and empty levels at that k-point, which may be a defect's, lie within 0.5 eV, and the levels there are smeared by 0.05 eV. A mode's diffusivity sums its couplings to the others by the heat flux, and we gave that sum's delta function a Gaussian's standard deviation of 2.8 to 2.9 meV, which is four spacings of the lower half of the modes. The modes have Bose–Einstein statistics, and the structure is frozen at every temperature. Anharmonicity, the long free paths of sound waves, any electrons' heat and a film's interfaces are left out.", "known_error": "It failed its check, and can read far too low. For 17 films of silicon nitride, silicon and carbon at room temperature, it gave a median 0.7 of the measured value, and 0.4 to 1.0 for eight in ten. It told them apart no better than one constant does. Hydrogenated silicon came out at a third of the measured value, and a bulk diamond-like carbon at under a tenth. Three carbon films read 0.8 to 1.5 at room temperature, and 0.4 to 0.9 at 100 K.", "numerical_tests": "In tests on ten networks' cells, more k-points moved the value at 300 K by 1% or less, and the Born charges' forces by up to 3%. Twice the atoms raised silicon's by 11%. VASP's force constants, with our own sum, agreed within about 1% in one cell.", "cautions": ["Some of these results are doubtful; see the notes after them."], "at_300_k_w_per_m_k": 1.88, "its_standard_error_over_the_cells": 0.04, "by_cell_at_300_k_w_per_m_k": {"1": 1.81, "2": 1.88, "3": 1.95}, "thermal_diffusivity_at_300_k_mm2_per_s": 0.969, "by_temperature_w_per_m_k": {"100 K": 0.435, "150 K": 0.819, "200 K": 1.21, "250 K": 1.57, "300 K": 1.88, "400 K": 2.36, "500 K": 2.69, "600 K": 2.92}, "notes_on_the_results": {"cautions": ["In every cell, halving or doubling the Gaussian changes the value at 300 K by 12 to 14%.", "In every cell, halving or doubling the Gaussian changes the value at 100 K by 36 to 44%."]}}, "minimum_thermal_conductivity": {"method": "Cahill and Pohl's formula, for comparison, with the speeds of sound from Voigt's averages of VASP's r²SCAN+rVV10 elastic constants. For those a learned potential proposed how the ions follow a strain.", "known_error": "For 17 films, the value at 300 K was a median 0.75 of the measured one, and 0.55 to 1.5 for eight in ten. It told them apart no better than one constant does.", "longitudinal_and_transverse_speeds_km_per_s": [14.5, 8.73], "at_300_k_w_per_m_k": 2.0, "at_high_temperature_w_per_m_k": 5.7}, "thermodynamics": {"method": "Our harmonic sums over the same r²SCAN+rVV10 modes of our DFT code, at constant volume.", "known_error": "They weren't checked against measurements. They leave out anharmonicity, expansion, the glass transition and the configurational entropy.", "heat_capacity_j_per_g_k": {"100 K": 0.0751, "150 K": 0.196, "200 K": 0.354, "250 K": 0.533, "300 K": 0.72, "400 K": 1.08, "500 K": 1.38, "600 K": 1.62}, "vibrational_entropy_at_300_k_j_per_k_and_mole_of_atoms": 3.31, "zero_point_energy_mev_per_atom": 218.0}, "vibrations": {"method": "Our sums over the same harmonic r²SCAN+rVV10 modes and Allen–Feldman diffusivities of our DFT code, with the cells pooled. A participation ratio is 1 where all atoms share a mode's energy equally.", "known_error": "They weren't checked against measurements. In four cells of various glasses, VASP's wavenumbers agreed within about 5 cm⁻¹ (root mean square). So small a cell describes the lowest band poorly, and overstates a localised mode's participation ratio.", "columns": ["per cent of the modes", "their mean diffusivity in mm²/s", "per cent of the conductivity at 300 K", "their mean participation ratio at Γ"], "by_wavenumber_per_cm": {"0 to 200": [0.9, 4.315, 15.0, 0.08], "200 to 400": [6.2, 1.457, 30.2, 0.39], "400 to 600": [11.4, 0.939, 26.6, 0.43], "600 to 800": [13.2, 0.773, 17.3, 0.44], "800 to 1000": [11.9, 0.57, 7.1, 0.4], "1000 to 1200": [15.7, 0.3, 2.8, 0.37], "1200 to 1400": [19.9, 0.151, 1.0, 0.32], "1400 to 1600": [9.3, 0.05, 0.1, 0.11], "1600 to 1800": [2.4, 0.01, 0.0, 0.03], "2600 to 2800": [0.1, 0.0, 0.0, 0.01], "2800 to 3000": [0.5, 0.0, 0.0, 0.01], "3000 to 3200": [5.0, 0.002, 0.0, 0.01], "3200 to 3400": [3.3, 0.002, 0.0, 0.01], "3400 to 3600": [0.2, 0.0, 0.0, 0.01]}}, "notes_on_the_results": {"remarks": ["3 of the 6 melts ended with crystallites or stacked layers, and are left out."]}, "run_times": ["r²SCAN+rVV10 relaxation, perturbation theory and Allen–Feldman sums in our DFT code, 3 runs (125 to 126 atoms): 335 to 420 s each on 16 vCPUs (AMD EPYC)."]}